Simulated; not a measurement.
{"material": "amorphous Zr₅₉Y₃₁Ta₁₀ oxide", "nominal_atomic_percent": {"O": 65.46, "Ta": 3.45, "Y": 10.71, "Zr": 20.38}, "how_its_cells_were_made": "The learned potential PET-MAD-S 1.6 cooled 6 melts of about 99 atoms (starting temperature 3900 to 4400 K) at 90 to 290 K/ps, with its pressure corrected to DFT's, to 45% of their starting temperature, and then to 300 K in a few ps. VASP, in r²SCAN+rVV10 without spin, then relaxed each glass's atoms and volume at 0 K. Springs kept the hot anions from pairing. So fast a quench leaves more disorder than a real glass has, and the composition may really crystallise or unmix.", "cell": "Number 4 of 6. One cell's values scatter about the glass's.", "atoms_in_the_cell": {"O": 65, "Ta": 4, "Y": 10, "Zr": 20}, "structure": {"method": "A learned potential's quench, last relaxed in r²SCAN+rVV10 by our DFT code.", "cubic_cell_side_angstrom": 10.73, "positions_angstrom": {"O": [[0.9, 0.05, 4.8], [4.39, 6.79, 2.14], [6.43, 5.31, 0.87], [5.38, 0.23, 1.52], [4.42, 5.91, 4.65], [9.81, 1.28, 3.24], [0.15, 1.71, 0.88], [8.55, 0.67, 10.21], [8.06, 10.24, 1.95], [2.97, 1.25, 3.58], [8.44, 6.49, 8.44], [6.39, 8.3, 1.3], [10.35, 5.47, 6.31], [8.87, 6.11, 0.98], [5.47, 8.83, 9.36], [8.21, 3.33, 0.52], [7.39, 8.88, 4.39], [4.86, 2.97, 3.48], [0.74, 4.82, 0.51], [2.7, 2.66, 0.57], [8.22, 6.32, 5.27], [2.8, 9.07, 2.97], [9.61, 3.95, 8.35], [8.17, 0.59, 5.14], [0.13, 9.95, 2.31], [0.79, 10.32, 9.92], [6.75, 5.29, 3.32], [4.93, 8.35, 4.0], [1.12, 6.23, 4.26], [3.29, 0.6, 9.25], [8.01, 8.67, 10.02], [5.26, 3.13, 1.06], [5.98, 1.71, 9.45], [1.97, 9.65, 7.21], [0.89, 3.08, 3.5], [7.91, 9.55, 7.74], [2.91, 4.57, 2.9], [8.0, 2.89, 2.96], [6.55, 1.38, 6.95], [0.18, 2.52, 6.04], [5.66, 6.19, 9.28], [1.36, 5.47, 8.73], [7.04, 3.9, 8.4], [2.71, 8.02, 5.29], [10.68, 7.95, 8.37], [2.32, 4.68, 6.37], [4.09, 3.69, 8.81], [8.27, 3.41, 5.76], [6.02, 8.25, 6.5], [10.02, 0.48, 7.84], [3.94, 5.26, 0.22], [4.67, 10.38, 7.11], [9.66, 4.87, 3.26], [4.82, 3.19, 6.23], [5.5, 0.25, 4.45], [6.34, 5.86, 6.72], [1.38, 2.64, 8.97], [2.44, 0.33, 1.19], [1.78, 6.88, 2.02], [2.79, 1.51, 6.48], [3.4, 7.33, 7.82], [10.37, 8.24, 5.52], [10.3, 8.17, 0.18], [9.41, 7.71, 3.09], [3.25, 8.35, 10.43]], "Ta": [[1.74, 1.18, 10.26], [7.98, 4.68, 1.9], [9.97, 6.69, 4.61], [3.04, 7.28, 3.57]], "Y": [[6.5, 2.35, 4.86], [9.5, 9.88, 4.09], [1.38, 7.26, 6.85], [1.55, 8.86, 1.06], [3.02, 3.2, 4.82], [3.36, 10.12, 5.05], [6.53, 10.44, 10.43], [10.18, 6.15, 9.77], [8.23, 2.0, 8.37], [4.3, 5.31, 7.18]], "Zr": [[6.23, 6.92, 4.91], [0.68, 3.98, 7.37], [4.88, 7.23, 0.18], [2.4, 4.33, 10.13], [6.84, 7.67, 8.27], [9.72, 9.52, 9.05], [1.08, 0.93, 2.77], [3.54, 9.2, 8.49], [8.94, 1.51, 1.32], [4.88, 4.8, 2.37], [4.11, 1.69, 1.88], [8.25, 5.02, 7.04], [6.12, 9.63, 2.98], [1.02, 5.0, 2.48], [4.64, 1.74, 7.73], [9.7, 2.96, 4.35], [0.95, 0.63, 6.69], [8.61, 8.21, 1.24], [5.82, 4.01, 9.98], [6.77, 10.18, 6.16]]}}, "density": {"method": "The volume that VASP's r²SCAN+rVV10 gave after the learned potential's quench.", "known_error": "It was 4% from the measured density (root mean square) in 45 oxide glasses and dense films.", "g_per_cm3": 6.02}, "thermal_conductivity": {"method": "Calculated by the harmonic theory of Allen and Feldman, in r²SCAN+rVV10 without spin, by our plane-wave PAW DFT code. That relaxed the cell's atoms again at its volume, to 0.003 eV/Å, and found its force constants by perturbation theory, at 500 eV and Γ. They were interpolated to 4×4×4 wavevectors, with the long-ranged forces of the Born charges. A mode's diffusivity sums its couplings to the others by the heat flux, and we gave that sum's delta function a Gaussian's standard deviation of 1.1 meV, which is four spacings of the lower half of the modes. The modes have Bose–Einstein statistics, and the structure is frozen at every temperature. Anharmonicity, the long free paths of sound waves, any electrons' heat and a film's interfaces are left out.", "known_error": "It usually reads low, and it failed its check on films. For about 55 bulk oxide glasses at room temperature, it gave a median 0.8 of the measured value, and 0.65 to 1.1 for eight in ten. About a quarter of those were measured as diffusivities, which we multiplied by our own heat capacities. For 19 oxide and nitride films the median was 0.8 too, but that range was 0.5 to 1.6, and it predicted the changes between one laboratory's films no better than assuming none. In–Zn and In–Ga–Zn oxides read 0.45 to 0.75, and no oxide of Hf or Zr could be checked. Other temperatures are nearly unchecked, and the cold values can be much lower still, as Si₃N₄'s was at 100 K.", "at_300_k_w_per_m_k": 1.02, "along_x_y_and_z_at_300_k_w_per_m_k": [1.06, 0.99, 1.02], "by_temperature_w_per_m_k": {"100 K": 0.504, "150 K": 0.71, "200 K": 0.855, "250 K": 0.954, "300 K": 1.02, "400 K": 1.11, "500 K": 1.15, "600 K": 1.18}}, "dielectric_response": {"method": "Perturbation theory in r²SCAN+rVV10 by our DFT code, on a shifted 2×2×2 mesh, with the ions' part from the harmonic modes at Γ. One soft mode can dominate that part in a cell.", "known_error": "These weren't themselves checked against measurements. In 356 oxide cells both constants were a median 2% above those of a method in VASP, whose static constant erred by about 25% against measured oxides. That one was 1.6 to 1.8 times too high for five of nine films with much La or Zr, and only 0.4 to 0.6 of the four highest measured constants, those of Nb₂O₅, SrTa₂O₆, LaLuO₃ and a bismuth borate.", "electronic_dielectric_constant": 4.61, "static_dielectric_constant": 24.6, "mean_born_charges_e": {"O": -2.56, "Ta": 6.0, "Y": 3.97, "Zr": 5.13}}, "notes_on_the_results": {"remarks": ["2 of the 6 melts showed Bragg peaks at first, and ended amorphous only when cooled again, faster."]}, "run_times": ["r²SCAN+rVV10 relaxation, perturbation theory with a field and Allen–Feldman sums in our DFT code (99 atoms): 535 s on 16 vCPUs (AMD EPYC)."]}